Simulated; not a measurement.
{"formula": "PbBrF", "space_group": "P4/nmm", "property": "the elastic constants, and the bulk, shear and Young's moduli", "method": {"name": "small strains, starting from the crystal as relaxed in AM05", "program": "VASP 6.6.1", "run_in": "AM05", "as_run": ["VASP strained the relaxed crystal, in AM05."], "by_quantity": ["bulk modulus: AM05, Hill's mean"], "in_general": "The cell is strained slightly along each independent direction, its atoms are relaxed, and the elastic constants are read from the stresses, in the ground state's own method and magnetic order. The moduli are Hill's means for a dense polycrystal at 0 K. They say how a perfect crystal gives at first, and nothing of when it yields or breaks. Our DFT code, VASP or ABINIT gives the forces and stresses, and our own scripts fit the constants to them. Outside our DFT code they also relax the atoms, and they correct VASP's stress for its cutoff."}, "notes": ["VASP strained the relaxed crystal, in AM05."], "caution": "Some of these results are doubtful; see the notes after them.", "values": {"bulk_modulus_in_GPa": 23, "shear_modulus_in_GPa": 12, "Young's_modulus_in_GPa": 31}, "structure": {"origin_choice": 2, "cell": {"a": 4.134, "c": 7.889}, "sites": [["Pb", "2c", 0.25, 0.25, 0.1883], ["Br", "2c", 0.25, 0.25, 0.654], ["F", "2a", 0.75, 0.25, 0]], "relaxed_in": "AM05", "starting_structure": "a measured one from the Crystallography Open Database"}, "notes_on_the_results": {"notes": ["Elastic constants in GPa (atoms relaxed under strains of about 1%, x along a and y in the plane of a and b): C₁₁ = 70.3, C₁₂ = 34.6, C₁₃ = 23.1, C₃₃ = 14.5, C₄₄ = 16.2, C₆₆ = 27.2.", "A polycrystal, by Hill's mean: bulk modulus 23.0 GPa, shear modulus 12.1 GPa, Young's modulus 30.9 GPa, Poisson's ratio 0.28. The crystal is so anisotropic that the mean is only a rough guide, since Reuss's and Voigt's bounds put the bulk modulus between 10.9 and 35.2 GPa and the shear modulus between 7.3 and 16.9 GPa."]}, "run_times": {"this_calculation": ["The learned potential PET-OMat, finite-difference Hessian to precondition DFT's relaxation, 5 runs (6 atoms): 11 to 12 s each on 4 vCPUs (AMD EPYC), summing to 58 s.", "VASP, AM05 relaxation in a fixed cell for the elastic constants, 5 runs (6 atoms, 128 k-points): from 41 s (2 steps) to 2.0 min (4 steps) on 16 vCPUs, summing to 7.8 min.", "Together these used 2.1 vCPU-hours."]}}